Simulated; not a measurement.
{"formula": "Ba3Cu2As4", "space_group": "C2/m", "property": "surface energy and work function", "of": {"face": "(2 0 -1)", "termination": "BaAs, with As at 1.11 Å beneath it as cut"}, "method": {"name": "r²SCAN+rVV10 on a slab", "program": "dft", "known_error": "In our r²SCAN tests, work functions were 0.2 eV too low on average and up to 0.7 (37 faces of 16 crystals), and five elements' mean surface energies within 21% of measurement; compounds' are untested."}, "notes": ["The surface stress is rough: in our test on one face of a metal, it went from 0.8 to 1.9 N/m with the mesh and the thickness.", "The cut breaks 18.6 Ba–As (3.50 to 3.69 Å) and 4.6 As–As (2.57 Å) bonds per nm², for the two new faces together.", "The slab is bare and stoichiometric. A learned potential (PET-OMat) chose its cut and starting positions, from which r²SCAN+rVV10 relaxed it, with its middle held. A reconstruction may have been missed, and no other thickness was tried."], "caution": "The crystal's structure or ground state is in some doubt; see the notes after the results.", "values": {"surface_energy_J_per_m2": 0.75, "work_function_eV": 3.52, "tensile_surface_stress_averaged_over_directions_N_per_m": 0.2, "outer_atoms_move_out_from_slab_middle_A": {"Ba": -0.16, "As": -0.19}}, "structure": {"cell": {"a": 12.22, "b": 4.283, "c": 9.177, "beta": 100.45}, "sites": [["Ba", "2a", 0, 0, 0], ["Ba", "4i", 0.3614, 0, 0.3449], ["Cu", "4i", 0.3683, 0, 0.729], ["As", "4i", 0.0895, 0, 0.3575], ["As", "4i", 0.277, 0, 0.9374]], "relaxed_in": "r²SCAN+rVV10", "starting_structure": "a calculated one from the Alexandria database", "slab": {"atoms": 27, "thickness_A": 16.4, "surface_cell": {"a": 4.28, "b": 10.29, "gamma": 78.0}}}, "ground_state": {"method": "r²SCAN+rVV10", "program": "dft", "energy_above_hull_meV_per_atom": 14, "magnetic_order": "none"}, "notes_on_the_results": {"notes": ["The remaining notes are on the crystal's structure and ground state.", "The ground state's bands, in r²SCAN+rVV10, touch or overlap only slightly, and that functional can close a real gap."]}, "run_times": {"this_property": ["The learned potential PET-OMat, first guess at the structure, which DFT may not use (9 atoms): 7 s on 4 vCPUs (Intel Xeon).", "The learned potential PET-OMat, screening and relaxations of candidate slabs, 3 runs (at most 112 atoms): from 29 s (1 face) to 3.4 min (15 faces) on 16 vCPUs, summing to 4.4 min.", "r²SCAN+rVV10 relaxation in a fixed cell, 4 runs (cell with vacuum): from 29 s (18 atoms, 81 k-points, 5 steps) to 2.2 min (27 atoms, 36 k-points, 6 steps) on 16 vCPUs, summing to 4.8 min.", "r²SCAN+rVV10 single point, 8 runs: from 19 s (9 atoms, 1,352 k-points) to 2.7 min (54 atoms, 42 k-points, cell with vacuum) on 16 vCPUs, summing to 12 min.", "Together these used 5.7 vCPU-hours.", "These runs were for 4 cuts of its faces together."]}}